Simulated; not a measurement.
{"formula": "Ca2Pt3O8", "space_group": "R-3m", "property": "Bader charges", "method": {"name": "r²SCAN, with Bader's analysis of the density", "program": "our DFT code", "known_error": "In our tests on over 100 crystals, our DFT code's and VASP's mean charges of an element differed by 0.01 e in the median, and by about 0.3 e at most, in perchlorates, where our DFT code's match a calculation with all the electrons."}, "notes": ["Sites are numbered by element in the order of the structure's list, and are given only where an element's atoms differ by 0.05 e or more.", "A Bader charge is not an oxidation state: in a salt it's usually smaller, and in an alloy it also counts how the atoms share the space.", "Our own script averages the atoms' charges, and gives any maximum of the density on a bond between two like atoms of a non-metal or metalloid to those atoms.", "The values leave out spin–orbit coupling.", "The remaining notes are on the crystal's structure and ground state.", "In our tests on compounds of Rh, Ir, Pd, Pt or Au with oxygen or a halogen, the gap in r²SCAN was typically 30 to 50% narrower than HSE06's, which may itself be too wide."], "caution": "The crystal's structure or ground state is in some doubt; see the notes after the results.", "values": {"mean_charges_e": {"Ca": 1.62, "Pt": 1.58, "O": -1.0}, "charges_of_unlike_sites_e": {"O1": -0.84, "O2": -1.05}, "mean_basin_volumes_Å3": {"Ca": 12.6, "Pt": 13.5, "O": 13.3}}, "structure": {"cell": {"a": 6.223, "c": 15.366}, "sites": [["Ca", "6c", 0, 0, 0.3548], ["Pt", "9d", 0.5, 0, 0.5], ["O", "6c", 0, 0, 0.1045], ["O", "18h", 0.149, 0.851, 0.2377]], "relaxed_in": "r²SCAN", "starting_structure": "a measured one from the Crystallography Open Database"}, "ground_state": {"method": "r²SCAN", "program": "our DFT code", "energy_above_hull_meV_per_atom": 0, "magnetic_order": "none"}, "notes_on_the_results": {"notes": ["The remaining notes are on the crystal's structure and ground state.", "Learned potentials relaxed some other structures of this formula and put them higher, and DFT didn't calculate them, so one may still be lower."]}, "run_times": {"this_property": ["Our DFT code, r²SCAN single point with Bader charges (13 atoms, 6×6×6 k-mesh): 8 s on 4 vCPUs (AMD EPYC)."]}}